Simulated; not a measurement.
{"material": "amorphous Zr₀.₈Ga₀.₂O₁.₉ on GaN", "family": "amorphous insulators on GaN and silicon carbide", "design": {"channel": "GaN", "host": "Zr", "guest": "Ga", "share": 0.2, "nitrogen": 0}, "what": "one periodic stack of amorphous Zr₀.₈Ga₀.₂O₁.₉ and GaN(0001), with two interfaces", "formula": "Ga128Zr32H18N120O85", "method": "Quenched from the melt with the learned potential PET-MAD, and partly relaxed in r²SCAN with the channel's inner planes held. The barriers use this stack's line-up, HSE06 edges for the channel, and dielectric-dependent PBE0 edges for the vibrating glass. The channel is two mirrored halves, whose backs are capped with hydrogen and face each other across a gap.", "check_against_measurements": {"summary": "Barriers for holes were compared with 18 photoemission values from three groups, mostly of simple oxides on GaN. A change of insulator within one group's values was 0.63 eV off, against 1.03 eV for predicting no change, but among the metal oxides alone it was hardly better than predicting no change. Barriers for electrons failed the same check (1.6 eV off, no better than no change), and oxynitrides, the interface's own dipole and the other properties are unchecked.", "properties": {"barrier for holes": {"bar": "missed, with an error in a change of 0.63 eV, where 0.5 was allowed and predicting no change gives 1.03", "least_change_taken_as_resolved": "0.65 eV"}}, "failed": {"barrier for electrons": "an error in a change of 1.63 eV, against a bar of 0.50 and 1.60 for predicting no change"}}, "known_limit": "Against 12 measured cases on GaN and SiC, ten of this method's conduction edges were within about 0.8 eV, as often high as low. MgO's was about 3 eV too low, and that of an oxide of Al and Ti 1.5 eV too high. So a change in the barrier for electrons between insulators was no better than predicting none.", "caveats": ["By our own rule, a cell is partly crystallised if its cations' strongest Bragg peak is over half a perfect crystal's. Glassy ones have 0.15 to 0.4 of it, and some lie between.", "The hybrid's gaps of these glasses can miss those of real films by about 2 eV either way. Silica's is 9.9 eV against a measured 8.9 (Afanas'ev and Stesmans, 2000), and MgO's barriers on GaN are 2.3 eV for holes and 0.1 for electrons, against a measured 1.2 and 2.8 (Supardan and colleagues, 2019)."], "against_photoemission": "This very pair wasn't compared. In the check's ZrO₂ on GaN, the insulator's conduction edge over the channel's valence edge is 0.32 eV below one group's measured value, and the barrier for holes is 0.75 eV above one group's measured value. This design may miss by another amount.", "quench_ps": 13.8, "partly_crystallised": false, "strongest_bragg_peak_of_the_cations": 0.215, "barriers_ev": {"electrons": 1.315, "holes": 1.064}, "r2scan_gap_at_one_k_point_ev": 2.239, "largest_force_left_ev_angstrom": 0.097, "structure_from_learned_potential": {"lattice_angstrom": [[9.567, 5.524, 0.0], [-9.567, 5.524, 0.0], [0.0, 0.0, 46.537]], "sites_fractional": [["Ga", 0.0002, 0.4957, 0.604], ["Ga", 0.1665, 0.83, 0.6025], ["Ga", 0.9997, 0.9959, 0.6045], ["Ga", 0.1679, 0.3334, 0.6041], ["Ga", 0.3326, 0.6667, 0.602], ["Ga", 0.3306, 0.1631, 0.6008], ["Ga", 0.5006, 0.4988, 0.6016], ["Ga", 0.6709, 0.8352, 0.602], ["Ga", 0.4982, 0.999, 0.6027], ["Ga", 0.6607, 0.3265, 0.6048], ["Ga", 0.8347, 0.6636, 0.6026], ["Ga", 0.8378, 0.1671, 0.6042], ["N", 0.1647, 0.6624, 0.5888], ["N", 0.3318, 0.9949, 0.588], ["N", 0.1622, 0.1648, 0.5898], ["N", 0.3341, 0.4999, 0.5894], ["N", 0.5013, 0.8329, 0.5891], ["N", 0.4989, 0.3315, 0.5885], ["N", 0.669, 0.6665, 0.5893], ["N", 0.8371, 0.0012, 0.5892], ["N", 0.6687, 0.1652, 0.5905], ["N", 0.8311, 0.4939, 0.5905], ["N", 0.9995, 0.8311, 0.5892], ["N", 0.0021, 0.3322, 0.5893], ["Ga", 0.166, 0.6659, 0.5471], ["Ga", 0.3331, 0.9988, 0.5467], ["Ga", 0.1652, 0.1664, 0.5475], ["Ga", 0.333, 0.4997, 0.5472], ["Ga", 0.5001, 0.8335, 0.5471], ["Ga", 0.5005, 0.3331, 0.5469], ["Ga", 0.6673, 0.6669, 0.5471], ["Ga", 0.8345, 0.0009, 0.5474], ["Ga", 0.6674, 0.1668, 0.5479], ["Ga", 0.8331, 0.4986, 0.5479], ["Ga", 0.0001, 0.8335, 0.5473], ["Ga", 0.0004, 0.3332, 0.5476], ["N", 0.0, 0.5, 0.5333], ["N", 0.1667, 0.8333, 0.5333], ["N", 0.0, 0.0, 0.5333], ["N", 0.1667, 0.3333, 0.5333], ["N", 0.3333, 0.6667, 0.5333], ["N", 0.3333, 0.1667, 0.5333], ["N", 0.5, 0.5, 0.5333], ["N", 0.6667, 0.8333, 0.5333], ["N", 0.5, 0.0, 0.5333], ["N", 0.6667, 0.3333, 0.5333], ["N", 0.8333, 0.6667, 0.5333], ["N", 0.8333, 0.1667, 0.5333], ["Ga", 0.0, 0.5, 0.4913], ["Ga", 0.1667, 0.8333, 0.4913], ["Ga", 0.0, 0.0, 0.4913], ["Ga", 0.1667, 0.3333, 0.4913], ["Ga", 0.3333, 0.6667, 0.4913], ["Ga", 0.3333, 0.1667, 0.4913], ["Ga", 0.5, 0.5, 0.4913], ["Ga", 0.6667, 0.8333, 0.4913], ["Ga", 0.5, 0.0, 0.4913], ["Ga", 0.6667, 0.3333, 0.4913], ["Ga", 0.8333, 0.6667, 0.4913], ["Ga", 0.8333, 0.1667, 0.4913], ["N", 0.1667, 0.6667, 0.4775], ["N", 0.3333, 1.0, 0.4775], ["N", 0.1667, 0.1667, 0.4775], ["N", 0.3333, 0.5, 0.4775], ["N", 0.5, 0.8333, 0.4775], ["N", 0.5, 0.3333, 0.4775], ["N", 0.6667, 0.6667, 0.4775], ["N", 0.8333, 1.0, 0.4775], ["N", 0.6667, 0.1667, 0.4775], ["N", 0.8333, 0.5, 0.4775], ["N", 0.0, 0.8333, 0.4775], ["N", 1.0, 0.3333, 0.4775], ["Ga", 0.1667, 0.6667, 0.4355], ["Ga", 0.3333, 1.0, 0.4355], ["Ga", 0.1667, 0.1667, 0.4355], ["Ga", 0.3333, 0.5, 0.4355], ["Ga", 0.5, 0.8333, 0.4355], ["Ga", 0.5, 0.3333, 0.4355], ["Ga", 0.6667, 0.6667, 0.4355], ["Ga", 0.8333, 1.0, 0.4355], ["Ga", 0.6667, 0.1667, 0.4355], ["Ga", 0.8333, 0.5, 0.4355], ["Ga", 0.0, 0.8333, 0.4355], ["Ga", 1.0, 0.3333, 0.4355], ["N", 0.0, 0.5, 0.4217], ["N", 0.1667, 0.8333, 0.4217], ["N", 0.0, 0.0, 0.4217], ["N", 0.1667, 0.3333, 0.4217], ["N", 0.3333, 0.6667, 0.4217], ["N", 0.3333, 0.1667, 0.4217], ["N", 0.5, 0.5, 0.4217], ["N", 0.6667, 0.8333, 0.4217], ["N", 0.5, 0.0, 0.4217], ["N", 0.6667, 0.3333, 0.4217], ["N", 0.8333, 0.6667, 0.4217], ["N", 0.8333, 0.1667, 0.4217], ["Ga", 0.0, 0.5, 0.3797], ["Ga", 0.1667, 0.8333, 0.3797], ["Ga", 0.0, 0.0, 0.3797], ["Ga", 0.1667, 0.3333, 0.3797], ["Ga", 0.3333, 0.6667, 0.3797], ["Ga", 0.3333, 0.1667, 0.3797], ["Ga", 0.5, 0.5, 0.3797], ["Ga", 0.6667, 0.8333, 0.3797], ["Ga", 0.5, 0.0, 0.3797], ["Ga", 0.6667, 0.3333, 0.3797], ["Ga", 0.8333, 0.6667, 0.3797], ["Ga", 0.8333, 0.1667, 0.3797], ["N", 0.1667, 0.6667, 0.3659], ["N", 0.3333, 1.0, 0.3659], ["N", 0.1667, 0.1667, 0.3659], ["N", 0.3333, 0.5, 0.3659], ["N", 0.5, 0.8333, 0.3659], ["N", 0.5, 0.3333, 0.3659], ["N", 0.6667, 0.6667, 0.3659], ["N", 0.8333, 1.0, 0.3659], ["N", 0.6667, 0.1667, 0.3659], ["N", 0.8333, 0.5, 0.3659], ["N", 0.0, 0.8333, 0.3659], ["N", 1.0, 0.3333, 0.3659], ["H", 0.3333, 1.0, 0.344], ["H", 0.1667, 0.1667, 0.344], ["H", 0.3333, 0.5, 0.344], ["H", 0.5, 0.8333, 0.344], ["H", 0.6667, 0.6667, 0.344], ["H", 0.6667, 0.1667, 0.344], ["H", 0.8333, 0.5, 0.344], ["H", 0.0, 0.8333, 0.344], ["H", 1.0, 0.3333, 0.344], ["Ga", 0.0011, 0.5005, 0.0001], ["Ga", 0.1691, 0.8309, 0.0009], ["Ga", 0.0076, 0.0006, 0.0018], ["Ga", 0.1706, 0.3382, 0.9998], ["Ga", 0.3366, 0.6651, 0.9999], ["Ga", 0.3359, 0.1653, 0.0012], ["Ga", 0.5058, 0.5024, 0.9982], ["Ga", 0.6707, 0.8337, 0.0021], ["Ga", 0.5039, 0.0032, 0.0016], ["Ga", 0.6715, 0.3372, 0.9981], ["Ga", 0.8356, 0.6693, 0.9999], ["Ga", 0.8409, 0.1717, 0.0012], ["N", 0.1706, 0.6651, 0.0136], ["N", 0.3349, 0.998, 0.0149], ["N", 0.1715, 0.1715, 0.0137], ["N", 0.3396, 0.5014, 0.0136], ["N", 0.5021, 0.8344, 0.0137], ["N", 0.5026, 0.3349, 0.013], ["N", 0.668, 0.6663, 0.0142], ["N", 0.839, 0.0019, 0.0143], ["N", 0.672, 0.1701, 0.0136], ["N", 0.835, 0.5017, 0.0134], ["N", 0.0033, 0.8325, 0.0146], ["N", 0.0055, 0.3378, 0.0147], ["Ga", 0.1672, 0.6662, 0.0556], ["Ga", 0.3332, 0.9995, 0.0563], ["Ga", 0.1676, 0.168, 0.0558], ["Ga", 0.3347, 0.5002, 0.0554], ["Ga", 0.4998, 0.8332, 0.0559], ["Ga", 0.5009, 0.3343, 0.0551], ["Ga", 0.6665, 0.6658, 0.0558], ["Ga", 0.8342, 0.0005, 0.0561], ["Ga", 0.6677, 0.1679, 0.0556], ["Ga", 0.8333, 0.4999, 0.0553], ["Ga", 0.0, 0.8326, 0.0561], ["Ga", 0.0012, 0.3344, 0.0561], ["N", 0.0, 0.5, 0.0696], ["N", 0.1667, 0.8333, 0.0696], ["N", 0.0, 0.0, 0.0696], ["N", 0.1667, 0.3333, 0.0696], ["N", 0.3333, 0.6667, 0.0696], ["N", 0.3333, 0.1667, 0.0696], ["N", 0.5, 0.5, 0.0696], ["N", 0.6667, 0.8333, 0.0696], ["N", 0.5, 0.0, 0.0696], ["N", 0.6667, 0.3333, 0.0696], ["N", 0.8333, 0.6667, 0.0696], ["N", 0.8333, 0.1667, 0.0696], ["Ga", 0.0, 0.5, 0.1116], ["Ga", 0.1667, 0.8333, 0.1116], ["Ga", 0.0, 0.0, 0.1116], ["Ga", 0.1667, 0.3333, 0.1116], ["Ga", 0.3333, 0.6667, 0.1116], ["Ga", 0.3333, 0.1667, 0.1116], ["Ga", 0.5, 0.5, 0.1116], ["Ga", 0.6667, 0.8333, 0.1116], ["Ga", 0.5, 0.0, 0.1116], ["Ga", 0.6667, 0.3333, 0.1116], ["Ga", 0.8333, 0.6667, 0.1116], ["Ga", 0.8333, 0.1667, 0.1116], ["N", 0.1667, 0.6667, 0.1254], ["N", 0.3333, 1.0, 0.1254], ["N", 0.1667, 0.1667, 0.1254], ["N", 0.3333, 0.5, 0.1254], ["N", 0.5, 0.8333, 0.1254], ["N", 0.5, 0.3333, 0.1254], ["N", 0.6667, 0.6667, 0.1254], ["N", 0.8333, 1.0, 0.1254], ["N", 0.6667, 0.1667, 0.1254], ["N", 0.8333, 0.5, 0.1254], ["N", 0.0, 0.8333, 0.1254], ["N", 1.0, 0.3333, 0.1254], ["Ga", 0.1667, 0.6667, 0.1674], ["Ga", 0.3333, 1.0, 0.1674], ["Ga", 0.1667, 0.1667, 0.1674], ["Ga", 0.3333, 0.5, 0.1674], ["Ga", 0.5, 0.8333, 0.1674], ["Ga", 0.5, 0.3333, 0.1674], ["Ga", 0.6667, 0.6667, 0.1674], ["Ga", 0.8333, 1.0, 0.1674], ["Ga", 0.6667, 0.1667, 0.1674], ["Ga", 0.8333, 0.5, 0.1674], ["Ga", 0.0, 0.8333, 0.1674], ["Ga", 1.0, 0.3333, 0.1674], ["N", 0.0, 0.5, 0.1812], ["N", 0.1667, 0.8333, 0.1812], ["N", 0.0, 0.0, 0.1812], ["N", 0.1667, 0.3333, 0.1812], ["N", 0.3333, 0.6667, 0.1812], ["N", 0.3333, 0.1667, 0.1812], ["N", 0.5, 0.5, 0.1812], ["N", 0.6667, 0.8333, 0.1812], ["N", 0.5, 0.0, 0.1812], ["N", 0.6667, 0.3333, 0.1812], ["N", 0.8333, 0.6667, 0.1812], ["N", 0.8333, 0.1667, 0.1812], ["Ga", 0.0, 0.5, 0.2232], ["Ga", 0.1667, 0.8333, 0.2232], ["Ga", 0.0, 0.0, 0.2232], ["Ga", 0.1667, 0.3333, 0.2232], ["Ga", 0.3333, 0.6667, 0.2232], ["Ga", 0.3333, 0.1667, 0.2232], ["Ga", 0.5, 0.5, 0.2232], ["Ga", 0.6667, 0.8333, 0.2232], ["Ga", 0.5, 0.0, 0.2232], ["Ga", 0.6667, 0.3333, 0.2232], ["Ga", 0.8333, 0.6667, 0.2232], ["Ga", 0.8333, 0.1667, 0.2232], ["N", 0.1667, 0.6667, 0.237], ["N", 0.3333, 1.0, 0.237], ["N", 0.1667, 0.1667, 0.237], ["N", 0.3333, 0.5, 0.237], ["N", 0.5, 0.8333, 0.237], ["N", 0.5, 0.3333, 0.237], ["N", 0.6667, 0.6667, 0.237], ["N", 0.8333, 1.0, 0.237], ["N", 0.6667, 0.1667, 0.237], ["N", 0.8333, 0.5, 0.237], ["N", 0.0, 0.8333, 0.237], ["N", 1.0, 0.3333, 0.237], ["H", 0.3333, 1.0, 0.2589], ["H", 0.1667, 0.1667, 0.2589], ["H", 0.3333, 0.5, 0.2589], ["H", 0.5, 0.8333, 0.2589], ["H", 0.6667, 0.6667, 0.2589], ["H", 0.6667, 0.1667, 0.2589], ["H", 0.8333, 0.5, 0.2589], ["H", 0.0, 0.8333, 0.2589], ["H", 1.0, 0.3333, 0.2589], ["O", 0.7194, 0.2503, 0.8624], ["O", 0.4163, 0.0056, 0.7472], ["O", 0.8401, 0.5702, 0.9131], ["O", 0.2725, 0.4161, 0.9057], ["O", 0.4945, 0.6611, 0.6896], ["Zr", 0.8986, 0.3642, 0.7674], ["O", 0.6556, 0.725, 0.8524], ["O", 0.4703, 0.261, 0.8517], ["O", 0.3146, 0.1317, 0.6386], ["Zr", 0.523, 0.1038, 0.842], ["Zr", 0.8569, 0.0031, 0.9413], ["Zr", 0.7183, 0.3678, 0.7153], ["O", 0.1835, 0.3628, 0.8248], ["O", 0.685, 0.9785, 0.6887], ["Zr", 0.3031, 0.263, 0.8235], ["O", 0.0787, 0.5833, 0.8495], ["Zr", 0.9757, 0.1775, 0.8251], ["Ga", 0.6581, 0.488, 0.6574], ["Zr", 0.1397, 0.7901, 0.8412], ["O", 0.1904, 0.3566, 0.6442], ["O", 0.1052, 0.8037, 0.8018], ["Zr", 0.7002, 0.648, 0.9275], ["O", 0.6513, 0.3238, 0.9592], ["O", 0.3324, 0.1266, 0.9621], ["O", 0.3299, 0.9413, 0.8469], ["O", 0.8665, 0.5056, 0.7456], ["O", 0.2626, 0.7003, 0.7408], ["Zr", 0.1273, 0.991, 0.7766], ["O", 0.0025, 0.8578, 0.8527], ["Zr", 0.9749, 0.7983, 0.6691], ["O", 0.9832, 0.3101, 0.8609], ["O", 0.0987, 0.1048, 0.8097], ["O", 0.7323, 0.2052, 0.7463], ["O", 0.6788, 0.8642, 0.6414], ["O", 0.3282, 0.1343, 0.7935], ["Zr", 0.3511, 0.4578, 0.6716], ["O", 0.3588, 0.6685, 0.9596], ["O", 0.0237, 0.9992, 0.9619], ["O", 0.9197, 0.8662, 0.7845], ["O", 0.8528, 0.8566, 0.9125], ["O", 0.194, 0.3495, 0.7048], ["O", 0.9008, 0.5118, 0.7987], ["Zr", 0.0195, 0.3539, 0.9327], ["O", 0.8106, 0.0021, 0.8101], ["Zr", 0.4179, 0.109, 0.6691], ["Ga", 0.5029, 0.166, 0.946], ["Zr", 0.8949, 0.6699, 0.7742], ["O", 0.8824, 0.3554, 0.6983], ["O", 0.4861, 0.9954, 0.6428], ["O", 0.0188, 0.486, 0.6436], ["O", 0.4099, 0.8359, 0.9028], ["O", 0.5035, 0.2041, 0.9074], ["Zr", 0.8367, 0.854, 0.8254], ["O", 0.3343, 0.6844, 0.6422], ["O", 0.6931, 0.9927, 0.915], ["O", 0.3694, 0.2889, 0.6853], ["Zr", 0.014, 0.3317, 0.6744], ["Zr", 0.5223, 0.7897, 0.8743], ["O", 0.6172, 0.9893, 0.859], ["O", 0.8875, 0.2822, 0.8077], ["O", 0.7612, 0.489, 0.8566], ["O", 0.1994, 0.1696, 0.8627], ["Zr", 0.0397, 0.9934, 0.8867], ["O", 0.1031, 0.5389, 0.9098], ["O", 0.5109, 0.5058, 0.6419], ["O", 0.1614, 0.1176, 0.7437], ["Zr", 0.2147, 0.4683, 0.8631], ["Zr", 0.1712, 0.1531, 0.7027], ["Ga", 0.353, 0.5105, 0.9407], ["Zr", 0.2316, 0.841, 0.7226], ["O", 0.9738, 0.1577, 0.9112], ["O", 0.1975, 0.5444, 0.6875], ["O", 0.0803, 0.7162, 0.6921], ["O", 0.9967, 0.4984, 0.9604], ["O", 0.0859, 0.4042, 0.7575], ["O", 0.5056, 0.0081, 0.9611], ["O", 0.886, 0.1832, 0.9627], ["Zr", 0.2488, 0.5213, 0.7325], ["O", 0.9706, 0.9554, 0.6445], ["O", 0.3512, 0.661, 0.8542], ["O", 0.5799, 0.1529, 0.8032], ["O", 0.9009, 0.0317, 0.8609], ["O", 0.6765, 0.5069, 0.6962], ["O", 0.1552, 0.8193, 0.9612], ["Zr", 0.8924, 0.4247, 0.8375], ["O", 0.5446, 0.6997, 0.9133], ["O", 0.2248, 0.0006, 0.6926], ["O", 0.5106, 0.5193, 0.9577], ["O", 0.4325, 0.5315, 0.7437], ["Ga", 0.1556, 0.6514, 0.661], ["O", 0.8244, 0.6439, 0.6436], ["Zr", 0.8003, 0.1336, 0.8834], ["O", 0.7069, 0.6315, 0.7538], ["Ga", 0.1691, 0.9818, 0.9428], ["O", 0.7607, 0.6467, 0.8116], ["O", 0.1349, 0.7941, 0.6413], ["O", 0.8753, 0.1752, 0.6434], ["Ga", 0.5354, 0.4723, 0.7644], ["O", 0.626, 0.318, 0.6443], ["O", 0.0737, 0.8218, 0.7483], ["Zr", 0.6083, 0.5257, 0.8406], ["Zr", 0.0353, 0.6575, 0.9293], ["O", 0.8282, 0.2966, 0.9122], ["O", 0.3937, 0.4361, 0.8571], ["O", 0.2095, 0.1175, 0.9136], ["Zr", 0.5084, 0.8393, 0.665], ["O", 0.1841, 0.376, 0.9604], ["O", 0.8399, 0.8123, 0.6967], ["O", 0.8215, 0.6737, 0.9611], ["O", 0.4139, 0.8989, 0.6958], ["Ga", 0.4826, 0.1588, 0.7715], ["Zr", 0.656, 0.7232, 0.7199], ["Zr", 0.5964, 0.0192, 0.7247], ["O", 0.5608, 0.3275, 0.7519], ["Ga", 0.8385, 0.0073, 0.6632], ["O", 0.576, 0.1795, 0.6999], ["Zr", 0.506, 0.8477, 0.9375], ["Zr", 0.367, 0.2847, 0.8908], ["O", 0.4875, 0.4337, 0.8036], ["Zr", 0.7034, 0.3754, 0.8963], ["O", 0.6252, 0.862, 0.7395], ["O", 0.6801, 0.8503, 0.9623], ["O", 0.5778, 0.4688, 0.9001], ["O", 0.9854, 0.129, 0.6881], ["O", 0.0964, 0.8512, 0.9096]]}, "structure_after_r2scan": {"lattice_angstrom": [[9.567, 5.524, 0.0], [-9.567, 5.524, 0.0], [0.0, 0.0, 46.537]], "sites_fractional": [["Ga", 0.9984, 0.496, 0.6034], ["Ga", 0.1643, 0.8306, 0.6025], ["Ga", 0.9974, 0.9969, 0.6043], ["Ga", 0.1664, 0.3338, 0.604], ["Ga", 0.33, 0.6673, 0.6018], ["Ga", 0.3301, 0.1635, 0.6007], ["Ga", 0.4981, 0.4984, 0.6016], ["Ga", 0.668, 0.8355, 0.602], ["Ga", 0.4962, 0.0, 0.6028], ["Ga", 0.6613, 0.329, 0.6045], ["Ga", 0.8337, 0.665, 0.6026], ["Ga", 0.836, 0.1676, 0.6039], ["N", 0.1628, 0.6633, 0.5886], ["N", 0.3299, 0.9951, 0.5879], ["N", 0.1614, 0.1654, 0.5898], ["N", 0.3324, 0.5006, 0.5894], ["N", 0.4993, 0.8337, 0.5891], ["N", 0.4979, 0.3322, 0.5884], ["N", 0.6669, 0.6669, 0.5895], ["N", 0.8346, 0.0011, 0.5891], ["N", 0.667, 0.1659, 0.5904], ["N", 0.831, 0.4963, 0.5901], ["N", 0.9979, 0.8323, 0.5892], ["N", 0.0009, 0.3325, 0.5891], ["Ga", 0.1658, 0.6662, 0.5471], ["Ga", 0.3329, 0.9988, 0.5467], ["Ga", 0.1651, 0.1665, 0.5476], ["Ga", 0.3328, 0.4998, 0.5472], ["Ga", 0.4999, 0.8337, 0.5472], ["Ga", 0.5003, 0.3332, 0.5469], ["Ga", 0.6671, 0.667, 0.5472], ["Ga", 0.8342, 0.0008, 0.5474], ["Ga", 0.6671, 0.1669, 0.5479], ["Ga", 0.833, 0.4991, 0.5477], ["Ga", 0.9999, 0.8336, 0.5473], ["Ga", 0.0003, 0.3333, 0.5475], ["N", 0.0, 0.5, 0.5333], ["N", 0.1667, 0.8333, 0.5333], ["N", 0.0, 0.0, 0.5333], ["N", 0.1667, 0.3333, 0.5333], ["N", 0.3333, 0.6667, 0.5333], ["N", 0.3333, 0.1667, 0.5333], ["N", 0.5, 0.5, 0.5333], ["N", 0.6667, 0.8333, 0.5333], ["N", 0.5, 0.0, 0.5333], ["N", 0.6667, 0.3333, 0.5333], ["N", 0.8333, 0.6667, 0.5333], ["N", 0.8333, 0.1667, 0.5333], ["Ga", 0.0, 0.5, 0.4913], ["Ga", 0.1667, 0.8333, 0.4913], ["Ga", 0.0, 0.0, 0.4913], ["Ga", 0.1667, 0.3333, 0.4913], ["Ga", 0.3333, 0.6667, 0.4913], ["Ga", 0.3333, 0.1667, 0.4913], ["Ga", 0.5, 0.5, 0.4913], ["Ga", 0.6667, 0.8333, 0.4913], ["Ga", 0.5, 0.0, 0.4913], ["Ga", 0.6667, 0.3333, 0.4913], ["Ga", 0.8333, 0.6667, 0.4913], ["Ga", 0.8333, 0.1667, 0.4913], ["N", 0.1667, 0.6667, 0.4775], ["N", 0.3333, 1.0, 0.4775], ["N", 0.1667, 0.1667, 0.4775], ["N", 0.3333, 0.5, 0.4775], ["N", 0.5, 0.8333, 0.4775], ["N", 0.5, 0.3333, 0.4775], ["N", 0.6667, 0.6667, 0.4775], ["N", 0.8333, 1.0, 0.4775], ["N", 0.6667, 0.1667, 0.4775], ["N", 0.8333, 0.5, 0.4775], ["N", 0.0, 0.8333, 0.4775], ["N", 1.0, 0.3333, 0.4775], ["Ga", 0.1667, 0.6667, 0.4355], ["Ga", 0.3333, 1.0, 0.4355], ["Ga", 0.1667, 0.1667, 0.4355], ["Ga", 0.3333, 0.5, 0.4355], ["Ga", 0.5, 0.8333, 0.4355], ["Ga", 0.5, 0.3333, 0.4355], ["Ga", 0.6667, 0.6667, 0.4355], ["Ga", 0.8333, 1.0, 0.4355], ["Ga", 0.6667, 0.1667, 0.4355], ["Ga", 0.8333, 0.5, 0.4355], ["Ga", 0.0, 0.8333, 0.4355], ["Ga", 1.0, 0.3333, 0.4355], ["N", 0.0, 0.5, 0.4217], ["N", 0.1667, 0.8333, 0.4217], ["N", 0.0, 0.0, 0.4217], ["N", 0.1667, 0.3333, 0.4217], ["N", 0.3333, 0.6667, 0.4217], ["N", 0.3333, 0.1667, 0.4217], ["N", 0.5, 0.5, 0.4217], ["N", 0.6667, 0.8333, 0.4217], ["N", 0.5, 0.0, 0.4217], ["N", 0.6667, 0.3333, 0.4217], ["N", 0.8333, 0.6667, 0.4217], ["N", 0.8333, 0.1667, 0.4217], ["Ga", 0.0, 0.5, 0.3797], ["Ga", 0.1667, 0.8333, 0.3797], ["Ga", 0.0, 0.0, 0.3797], ["Ga", 0.1667, 0.3333, 0.3797], ["Ga", 0.3333, 0.6667, 0.3797], ["Ga", 0.3333, 0.1667, 0.3797], ["Ga", 0.5, 0.5, 0.3797], ["Ga", 0.6667, 0.8333, 0.3797], ["Ga", 0.5, 0.0, 0.3797], ["Ga", 0.6667, 0.3333, 0.3797], ["Ga", 0.8333, 0.6667, 0.3797], ["Ga", 0.8333, 0.1667, 0.3797], ["N", 0.1667, 0.6667, 0.3659], ["N", 0.3333, 1.0, 0.3659], ["N", 0.1667, 0.1667, 0.3659], ["N", 0.3333, 0.5, 0.3659], ["N", 0.5, 0.8333, 0.3659], ["N", 0.5, 0.3333, 0.3659], ["N", 0.6667, 0.6667, 0.3659], ["N", 0.8333, 1.0, 0.3659], ["N", 0.6667, 0.1667, 0.3659], ["N", 0.8333, 0.5, 0.3659], ["N", 0.0, 0.8333, 0.3659], ["N", 1.0, 0.3333, 0.3659], ["H", 0.3333, 1.0, 0.344], ["H", 0.1667, 0.1667, 0.344], ["H", 0.3333, 0.5, 0.344], ["H", 0.5, 0.8333, 0.344], ["H", 0.6667, 0.6667, 0.344], ["H", 0.6667, 0.1667, 0.344], ["H", 0.8333, 0.5, 0.344], ["H", 0.0, 0.8333, 0.344], ["H", 1.0, 0.3333, 0.344], ["Ga", 0.9984, 0.5, 0.0004], ["Ga", 0.1673, 0.8315, 0.0007], ["Ga", 0.0051, 0.0006, 0.0015], ["Ga", 0.1685, 0.3387, 0.9992], ["Ga", 0.3338, 0.665, 0.0], ["Ga", 0.3333, 0.1655, 0.001], ["Ga", 0.5029, 0.5018, 0.9978], ["Ga", 0.668, 0.8329, 0.0016], ["Ga", 0.5016, 0.0041, 0.0015], ["Ga", 0.6692, 0.3374, 0.9979], ["Ga", 0.8345, 0.6693, 0.9991], ["Ga", 0.8386, 0.1723, 0.0011], ["N", 0.1683, 0.6655, 0.0136], ["N", 0.3331, 0.9986, 0.0148], ["N", 0.1691, 0.1717, 0.0134], ["N", 0.3377, 0.5014, 0.0134], ["N", 0.5004, 0.8349, 0.0135], ["N", 0.5004, 0.335, 0.0128], ["N", 0.6668, 0.6659, 0.0136], ["N", 0.8365, 0.0016, 0.0138], ["N", 0.6702, 0.1706, 0.0135], ["N", 0.8326, 0.5018, 0.0134], ["N", 0.0012, 0.8329, 0.0144], ["N", 0.004, 0.3376, 0.0146], ["Ga", 0.1669, 0.6663, 0.0557], ["Ga", 0.333, 0.9996, 0.0563], ["Ga", 0.1672, 0.1681, 0.0557], ["Ga", 0.3343, 0.4999, 0.0553], ["Ga", 0.4997, 0.8334, 0.0558], ["Ga", 0.5006, 0.3343, 0.0551], ["Ga", 0.6665, 0.6656, 0.0555], ["Ga", 0.8339, 0.0005, 0.0559], ["Ga", 0.6674, 0.1681, 0.0556], ["Ga", 0.8328, 0.5001, 0.0553], ["Ga", 0.9996, 0.8326, 0.056], ["Ga", 0.0011, 0.3343, 0.056], ["N", 0.0, 0.5, 0.0696], ["N", 0.1667, 0.8333, 0.0696], ["N", 0.0, 0.0, 0.0696], ["N", 0.1667, 0.3333, 0.0696], ["N", 0.3333, 0.6667, 0.0696], ["N", 0.3333, 0.1667, 0.0696], ["N", 0.5, 0.5, 0.0696], ["N", 0.6667, 0.8333, 0.0696], ["N", 0.5, 0.0, 0.0696], ["N", 0.6667, 0.3333, 0.0696], ["N", 0.8333, 0.6667, 0.0696], ["N", 0.8333, 0.1667, 0.0696], ["Ga", 0.0, 0.5, 0.1116], ["Ga", 0.1667, 0.8333, 0.1116], ["Ga", 0.0, 0.0, 0.1116], ["Ga", 0.1667, 0.3333, 0.1116], ["Ga", 0.3333, 0.6667, 0.1116], ["Ga", 0.3333, 0.1667, 0.1116], ["Ga", 0.5, 0.5, 0.1116], ["Ga", 0.6667, 0.8333, 0.1116], ["Ga", 0.5, 0.0, 0.1116], ["Ga", 0.6667, 0.3333, 0.1116], ["Ga", 0.8333, 0.6667, 0.1116], ["Ga", 0.8333, 0.1667, 0.1116], ["N", 0.1667, 0.6667, 0.1254], ["N", 0.3333, 1.0, 0.1254], ["N", 0.1667, 0.1667, 0.1254], ["N", 0.3333, 0.5, 0.1254], ["N", 0.5, 0.8333, 0.1254], ["N", 0.5, 0.3333, 0.1254], ["N", 0.6667, 0.6667, 0.1254], ["N", 0.8333, 1.0, 0.1254], ["N", 0.6667, 0.1667, 0.1254], ["N", 0.8333, 0.5, 0.1254], ["N", 0.0, 0.8333, 0.1254], ["N", 1.0, 0.3333, 0.1254], ["Ga", 0.1667, 0.6667, 0.1674], ["Ga", 0.3333, 1.0, 0.1674], ["Ga", 0.1667, 0.1667, 0.1674], ["Ga", 0.3333, 0.5, 0.1674], ["Ga", 0.5, 0.8333, 0.1674], ["Ga", 0.5, 0.3333, 0.1674], ["Ga", 0.6667, 0.6667, 0.1674], ["Ga", 0.8333, 1.0, 0.1674], ["Ga", 0.6667, 0.1667, 0.1674], ["Ga", 0.8333, 0.5, 0.1674], ["Ga", 0.0, 0.8333, 0.1674], ["Ga", 1.0, 0.3333, 0.1674], ["N", 0.0, 0.5, 0.1812], ["N", 0.1667, 0.8333, 0.1812], ["N", 0.0, 0.0, 0.1812], ["N", 0.1667, 0.3333, 0.1812], ["N", 0.3333, 0.6667, 0.1812], ["N", 0.3333, 0.1667, 0.1812], ["N", 0.5, 0.5, 0.1812], ["N", 0.6667, 0.8333, 0.1812], ["N", 0.5, 0.0, 0.1812], ["N", 0.6667, 0.3333, 0.1812], ["N", 0.8333, 0.6667, 0.1812], ["N", 0.8333, 0.1667, 0.1812], ["Ga", 0.0, 0.5, 0.2232], ["Ga", 0.1667, 0.8333, 0.2232], ["Ga", 0.0, 0.0, 0.2232], ["Ga", 0.1667, 0.3333, 0.2232], ["Ga", 0.3333, 0.6667, 0.2232], ["Ga", 0.3333, 0.1667, 0.2232], ["Ga", 0.5, 0.5, 0.2232], ["Ga", 0.6667, 0.8333, 0.2232], ["Ga", 0.5, 0.0, 0.2232], ["Ga", 0.6667, 0.3333, 0.2232], ["Ga", 0.8333, 0.6667, 0.2232], ["Ga", 0.8333, 0.1667, 0.2232], ["N", 0.1667, 0.6667, 0.237], ["N", 0.3333, 1.0, 0.237], ["N", 0.1667, 0.1667, 0.237], ["N", 0.3333, 0.5, 0.237], ["N", 0.5, 0.8333, 0.237], ["N", 0.5, 0.3333, 0.237], ["N", 0.6667, 0.6667, 0.237], ["N", 0.8333, 1.0, 0.237], ["N", 0.6667, 0.1667, 0.237], ["N", 0.8333, 0.5, 0.237], ["N", 0.0, 0.8333, 0.237], ["N", 1.0, 0.3333, 0.237], ["H", 0.3333, 1.0, 0.2589], ["H", 0.1667, 0.1667, 0.2589], ["H", 0.3333, 0.5, 0.2589], ["H", 0.5, 0.8333, 0.2589], ["H", 0.6667, 0.6667, 0.2589], ["H", 0.6667, 0.1667, 0.2589], ["H", 0.8333, 0.5, 0.2589], ["H", 0.0, 0.8333, 0.2589], ["H", 1.0, 0.3333, 0.2589], ["O", 0.7078, 0.2483, 0.8626], ["O", 0.4033, 0.0047, 0.7471], ["O", 0.8264, 0.5716, 0.9117], ["O", 0.2606, 0.4192, 0.9053], ["O", 0.4858, 0.658, 0.6887], ["Zr", 0.8849, 0.3599, 0.7673], ["O", 0.6396, 0.7211, 0.8529], ["O", 0.4632, 0.2676, 0.8515], ["O", 0.3148, 0.1314, 0.6384], ["Zr", 0.5135, 0.1061, 0.8422], ["Zr", 0.8499, 0.0048, 0.9415], ["Zr", 0.7076, 0.3668, 0.7145], ["O", 0.1706, 0.3656, 0.8244], ["O", 0.6732, 0.9851, 0.6878], ["Zr", 0.2917, 0.2662, 0.8232], ["O", 0.069, 0.5763, 0.8488], ["Zr", 0.9641, 0.1729, 0.8251], ["Ga", 0.6576, 0.4926, 0.657], ["Zr", 0.1358, 0.7887, 0.8432], ["O", 0.1877, 0.3562, 0.644], ["O", 0.1143, 0.8078, 0.8037], ["Zr", 0.6911, 0.649, 0.9273], ["O", 0.6458, 0.3258, 0.9589], ["O", 0.326, 0.1293, 0.9618], ["O", 0.3221, 0.9469, 0.8492], ["O", 0.8522, 0.5004, 0.7455], ["O", 0.2558, 0.6993, 0.7396], ["Zr", 0.1223, 0.9842, 0.779], ["O", 0.995, 0.8579, 0.8526], ["Zr", 0.9731, 0.8058, 0.6696], ["O", 0.9699, 0.3056, 0.8607], ["O", 0.0931, 0.1139, 0.8076], ["O", 0.7211, 0.2021, 0.7455], ["O", 0.6697, 0.8646, 0.6414], ["O", 0.3219, 0.1331, 0.7949], ["Zr", 0.345, 0.4499, 0.6721], ["O", 0.3524, 0.669, 0.9597], ["O", 0.0164, 0.9993, 0.9614], ["O", 0.9163, 0.8599, 0.7875], ["O", 0.8407, 0.8559, 0.9122], ["O", 0.1849, 0.3466, 0.7048], ["O", 0.8893, 0.5085, 0.7987], ["Zr", 0.0117, 0.3572, 0.9326], ["O", 0.8029, 0.9968, 0.8096], ["Zr", 0.3998, 0.0955, 0.6702], ["Ga", 0.4965, 0.1684, 0.9459], ["Zr", 0.8782, 0.663, 0.775], ["O", 0.87, 0.3557, 0.6966], ["O", 0.4782, 0.9942, 0.6426], ["O", 0.0151, 0.4853, 0.6429], ["O", 0.4028, 0.8392, 0.9035], ["O", 0.4939, 0.2081, 0.9074], ["Zr", 0.8218, 0.8477, 0.8271], ["O", 0.3277, 0.6868, 0.6418], ["O", 0.684, 0.9906, 0.9151], ["O", 0.3547, 0.276, 0.6862], ["Zr", 0.0055, 0.3317, 0.6741], ["Zr", 0.5103, 0.7896, 0.8746], ["O", 0.607, 0.9889, 0.8589], ["O", 0.877, 0.2783, 0.8074], ["O", 0.7519, 0.487, 0.8562], ["O", 0.1869, 0.1705, 0.8621], ["Zr", 0.0297, 0.9926, 0.8867], ["O", 0.0848, 0.5405, 0.9104], ["O", 0.5035, 0.5008, 0.6419], ["O", 0.1541, 0.1049, 0.7447], ["Zr", 0.1998, 0.4698, 0.8624], ["Zr", 0.1574, 0.1479, 0.7043], ["Ga", 0.3472, 0.5138, 0.9401], ["Zr", 0.2151, 0.8359, 0.7232], ["O", 0.9641, 0.1559, 0.9109], ["O", 0.1882, 0.5411, 0.6872], ["O", 0.0698, 0.7117, 0.6921], ["O", 0.9878, 0.4963, 0.9609], ["O", 0.0712, 0.4011, 0.7561], ["O", 0.5012, 0.0109, 0.9609], ["O", 0.8777, 0.1836, 0.9623], ["Zr", 0.2379, 0.518, 0.7323], ["O", 0.9646, 0.957, 0.644], ["O", 0.3387, 0.6648, 0.8545], ["O", 0.5727, 0.1519, 0.8032], ["O", 0.8885, 0.0271, 0.8607], ["O", 0.6645, 0.5067, 0.696], ["O", 0.1516, 0.8225, 0.9611], ["Zr", 0.8807, 0.4201, 0.8375], ["O", 0.5306, 0.6957, 0.9135], ["O", 0.1962, 0.9881, 0.6915], ["O", 0.5056, 0.5204, 0.9572], ["O", 0.4236, 0.5277, 0.7424], ["Ga", 0.1482, 0.6507, 0.6611], ["O", 0.8227, 0.6496, 0.6434], ["Zr", 0.7896, 0.1319, 0.8835], ["O", 0.696, 0.6296, 0.7539], ["Ga", 0.1634, 0.9836, 0.9425], ["O", 0.744, 0.6407, 0.8121], ["O", 0.1299, 0.7946, 0.6413], ["O", 0.8719, 0.1754, 0.6429], ["Ga", 0.5242, 0.4701, 0.7647], ["O", 0.6352, 0.328, 0.6436], ["O", 0.0591, 0.8114, 0.7498], ["Zr", 0.5939, 0.5209, 0.8417], ["Zr", 0.0159, 0.658, 0.9312], ["O", 0.8187, 0.2961, 0.9119], ["O", 0.3787, 0.4363, 0.8566], ["O", 0.2015, 0.1174, 0.913], ["Zr", 0.4985, 0.8384, 0.6651], ["O", 0.1786, 0.3772, 0.9598], ["O", 0.8282, 0.8116, 0.696], ["O", 0.8287, 0.6725, 0.9598], ["O", 0.3983, 0.9004, 0.6949], ["Ga", 0.4726, 0.1574, 0.772], ["Zr", 0.6438, 0.7168, 0.7193], ["Zr", 0.5835, 0.018, 0.7245], ["O", 0.5502, 0.3256, 0.7521], ["Ga", 0.8291, 0.0069, 0.6635], ["O", 0.5634, 0.178, 0.6994], ["Zr", 0.4985, 0.8486, 0.938], ["Zr", 0.355, 0.2871, 0.8904], ["O", 0.4738, 0.434, 0.8034], ["Zr", 0.6934, 0.3757, 0.8962], ["O", 0.6112, 0.8574, 0.7375], ["O", 0.6747, 0.8441, 0.9616], ["O", 0.5683, 0.4727, 0.8984], ["O", 0.9748, 0.1277, 0.6885], ["O", 0.0827, 0.8498, 0.9099]]}, "definitions": "The barrier for holes is the channel's valence edge less the insulator's, and that for electrons is the insulator's conduction edge less the channel's. By our own rule, the glass's valence edge passes over one filled level for every 20 anions, which in oxides usually puts it 0.2 to 0.7 eV under the highest, and with nitrogen can put it further. Its conduction edge passes over up to as many empty levels that are spread over fewer than ten atoms.", "run_times": ["r²SCAN and HSE06 on the channel's crystal (4 atoms): 11 s on 16 vCPUs (Intel Xeon).", "melt, quench and vibrations of the glass with PET-MAD, 6 runs (116 atoms): 1,118 to 2,377 s each on 4 vCPUs (AMD EPYC, Intel Xeon).", "r²SCAN relaxation of the glass in the DFT code, 6 runs (116 atoms): 289 to 874 s each on 16 vCPUs (AMD EPYC, Intel Xeon).", "levels of the glass in the DFT code, once with HSE06 and twice with dielectric-dependent PBE0, 6 runs (116 atoms): 383 to 644 s each on 16 vCPUs (AMD EPYC, Intel Xeon).", "melt and quench of the insulator on the channel with PET-MAD, 10 runs (293 atoms): 792 to 1,807 s each on 16 vCPUs (AMD EPYC, Intel Xeon).", "r²SCAN relaxation of the stack in the DFT code, 10 runs (383 atoms): 392 to 703 s each on 16 vCPUs (AMD EPYC, Intel Xeon)."]}